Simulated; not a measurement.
{"formula": "Mg14CoCrO16", "space_group": "P4/mmm", "property": "relaxed structure and formation energy", "method": {"name": "r²SCAN+U (U = 2.3 eV on Co and 1 eV on Cr)", "program": "dft", "known_error": "On oxides and halides with a U in our tests, it missed measured formation enthalpies by 0.03 eV per atom and volumes by 1% on average. Its competing phases and elements may have used any of our builds. Put on one zero, their energies agreed within 0.13 meV per atom in nine of ten, but about one magnetic run in fifty ended in another state."}, "notes": ["A learned potential took the relaxation's first steps, and DFT finished it. No distortion of lower symmetry was looked for, except any that an order of spins or orbitals brings, so the crystal may be unstable against one.", "The hull is built from a list of measured and predicted phases of these elements, in the same method. Most of those were relaxed by a learned potential and then loosely by DFT, which in a few left the potential's cell as it was.", "The energies of the metals with a U, and of O₂, F₂ and Cl₂, each have a shift that is fitted to measured formation enthalpies.", "The states at the Fermi level are averaged over about 0.1 eV.", "A label such as Mg1 counts that element's sites, in the structure's order.", "The formation energy is relative to hcp Mg, Co's fitted energy, Cr's fitted energy and O₂'s fitted energy.", "Our list of phases has no other structure of this formula, so none was compared.", "The relaxed crystal is itself among the listed phases, one from the Materials Project.", "r²SCAN+U can choose the wrong magnetic order, or give one to a crystal that really has none."], "caution": "Some of these results are doubtful; see the notes after them.", "structure": {"cell": {"a": 8.42, "c": 4.224}, "sites": [["Mg", "2e", 0, 0.5, 0.5], ["Mg", "4k", 0.2462, 0.2462, 0.5], ["Mg", "4l", 0.2474, 0, 0], ["Mg", "4n", 0.2481, 0.5, 0], ["Co", "1b", 0, 0, 0.5], ["Cr", "1d", 0.5, 0.5, 0.5], ["O", "1a", 0, 0, 0], ["O", "1c", 0.5, 0.5, 0], ["O", "2f", 0, 0.5, 0], ["O", "4j", 0.2505, 0.2505, 0], ["O", "4m", 0.2607, 0, 0.5], ["O", "4o", 0.2558, 0.5, 0.5]], "relaxed_in": "r²SCAN+U (U = 2.3 eV on Co and 1 eV on Cr)", "before_relaxation": {"source": "a calculated one from the Materials Project", "space_group": "P4/mmm", "cell": {"a": 8.541, "c": 4.276}, "sites": [["Mg", "2e", 0, 0.5, 0.5], ["Mg", "4k", 0.2455, 0.2455, 0.5], ["Mg", "4l", 0.2464, 0, 0], ["Mg", "4n", 0.2476, 0.5, 0], ["Co", "1b", 0, 0, 0.5], ["Cr", "1d", 0.5, 0.5, 0.5], ["O", "1a", 0, 0, 0], ["O", "1c", 0.5, 0.5, 0], ["O", "2f", 0, 0.5, 0], ["O", "4j", 0.2504, 0.2504, 0], ["O", "4m", 0.261, 0, 0.5], ["O", "4o", 0.2561, 0.5, 0.5]]}}, "values": {"formation_energy_eV_per_atom": -2.841, "energy_above_hull_meV_per_atom": 58, "band_gap_eV": 0.0, "states_at_fermi_level_per_eV_per_atom": 0.04, "unenhanced_sommerfeld_coefficient_mJ_per_K2_per_mol_of_atoms": 0.11, "density_g_per_cm3": 3.92, "volume_Å3_per_atom": 9.36, "magnetic_order": "ferromagnetic", "kind_of_order_is_decided_in_this_method": false, "net_moment_μB_per_formula_unit": 5.91, "dimensions_of_bonding": 3, "is_polar": false, "nearest_neighbours_Å": {"Mg–O": 2.01, "Cr–O": 2.06, "Co–O": 2.11}, "neighbours": {"Mg1, Mg2, Mg3 and Mg4": "6 O at 2.01 to 2.15 Å [MgO₆ octahedron, angles 86 to 97°]", "Co": "6 O (2 at 2.11 and 4 at 2.20 Å) [CoO₆ octahedron]", "Cr": "6 O (4 at 2.06 and 2 at 2.11 Å) [CrO₆ octahedron]", "O1": "4 Mg at 2.08 Å and 2 Co at 2.11 Å", "O2": "2 Cr at 2.11 Å and 4 Mg at 2.12 Å", "O3 and O4": "6 Mg at 2.09 to 2.13 Å", "O5": "5 Mg (1 at 2.01, 2 at 2.08 and 2 at 2.12 Å) and 1 Co at 2.20 Å", "O6": "1 Cr at 2.06 Å and 5 Mg (2 at 2.11, 2 at 2.14 and 1 at 2.15 Å)"}, "shortest_distances_of_other_pairs_Å": {"Mg–Co": 2.93, "Mg–Mg": 2.95, "Mg–Cr": 2.99}, "lowest_mixture_of_other_formulas": [{"formula": "MgO", "space_group": "Fm-3m", "share_of_atoms": 0.875, "formation_energy_eV_per_atom": -3.047, "structure_is_from": "the Materials Project"}, {"formula": "CoCr2O4", "space_group": "Fd-3m", "share_of_atoms": 0.109, "formation_energy_eV_per_atom": -2.13, "structure_is_from": "the Materials Project"}, {"formula": "Co", "share_of_atoms": 0.016}], "energy_above_that_mixture_meV_per_atom": 58}, "notes_on_the_results": {"notes": ["Through its 6 O, each Mg shares edges with 10 to 12 Mg, 0 to 2 Co and 0 to 2 Cr, and corners with 2 to 6 Mg (Mg–O–Mg 173 to 180°), 0 to 2 Co and 0 to 2 Cr. Through its 6 O, Co shares edges with 12 Mg, and corners with 4 Mg and 2 Co (Co–O–Co 180°). Through its 6 O, Cr shares edges with 12 Mg, and corners with 4 Mg and 2 Cr (Cr–O–Cr 180°).", "The lowest calculated mixture of competing phases rests on the fitted energy of Co, with which that metal's compounds are usually off by 0.1 eV for each of its atoms, and seldom by over 0.3. Alloys and other metal-rich compounds of Co are left out in r²SCAN+U, and one of them might lower the mixture.", "The magnetic order is undecided, since the lowest states are too close to rank with confidence.", "Occupations of the d shells' natural orbitals, out of 1 for each spin, with U = 2.3 eV on Co and 1 eV on Cr: Co, majority 1.00 × 2, 0.99 × 3 and minority 0.99, 0.98, 0.56, 0.09, 0.07; Cr, majority 0.99 × 3, 0.63, 0.27 and minority 0.20, 0.16, 0.08, 0.07 × 2.", "The electrons with a U may settle in several states, and this is the lowest that a search found in this cell. The orbitals with a U have less symmetry than the starting structure, and the atoms were free to follow.", "Its Fermi level lies about 1.1 eV below a gap of about 0.4 eV, with 2 holes between them for every 32 atoms.", "The crystal comes out as a metal with its U, which suits insulators: a U favours moments, and an order of charges or orbitals that would open a gap can be missed."]}, "run_times": {"relaxation_and_ground_state": ["The learned potential PET-OMat, first guess at the structure, which DFT may not use (32 atoms): 10 s on 4 vCPUs (Intel Xeon).", "r²SCAN+U single point, 4 runs (32 atoms): from 45 s to 81 s (both of those: 32 k-points, spin-polarised) on 4 vCPUs, summing to 3.6 min.", "r²SCAN+U search for the lowest filling of the orbitals, 2 runs (32 atoms, 8 k-points, spin-polarised, light settings): 31 s to 5.5 min each on 4 vCPUs (AMD EPYC).", "r²SCAN+U single point, 6 runs (32 atoms, spin-polarised): from 16 s (24 k-points, light settings) to 32 s (32 k-points) on 4 vCPUs (AMD EPYC), summing to 2.6 min.", "r²SCAN+U single point, 11 runs (spin-polarised): from 13 s (32 atoms, 90 k-points, light settings) to 2.8 min (64 atoms, 384 k-points) on 16 vCPUs (AMD EPYC), summing to 8.1 min.", "r²SCAN+U relaxation, 7 runs (spin-polarised): from 38 s (32 atoms, 160 k-points, 5 steps) to 3.5 min (128 atoms, 192 k-points, 2 steps) on 16 vCPUs (AMD EPYC), summing to 12 min.", "r²SCAN+U single point with band energies, 2 runs (32 atoms, 768 k-points, spin-polarised): 70 s (bands at 32 k-points) and 94 s (bands at 142 k-points) on 16 vCPUs (AMD EPYC).", "Together these used 6.9 vCPU-hours."]}}